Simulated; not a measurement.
{"formula": "YRh5", "space_group": "P6/mmm", "property": "optical response and colour of a metal", "method": {"name": "r²SCAN", "program": "dft", "known_error": "In our tests on 21 metals, its reflectance near 633 nm missed the measured one by 4 percentage points in the median, but by 19 to 28 in copper, TiN and AuAl₂, and in an earlier test by 38 in VN."}, "notes": ["The spectrum is that of independent particles, without local fields or spin–orbit coupling. The free electrons' damping isn't calculated, but taken as 0.1 eV. The transitions between bands are smeared by 0.1 eV, and their lifetimes, which would smooth peaks and dips, are left out.", "A reflectance is a flat surface's at normal incidence, and the colour is that of its mirror reflection in daylight. They and ε are means over polarisations. The film is free-standing and has that mean ε, and the sunlight is AM1.5G. The sphere is far smaller than the wavelength, and a value for a range is a mean over photon energy.", "The lowest plasmon is taken as the first energy at which ε₁ rises through zero with an ε₂ under 2, or under 5 if that zero is sharp. The strongest peak of energy loss can lie far higher. Over 8 eV ε₁ often grazes zero, so the plasmon can be many eV wide, and another zero could have counted. Its energy hasn't been tested against measurement."], "structure": {"cell": {"a": 5.182, "c": 4.29}, "sites": [["Y", "1a", 0, 0, 0], ["Rh", "2c", "1/3", "2/3", 0], ["Rh", "3g", 0.5, 0, 0.5]], "relaxed_in": "r²SCAN", "starting_structure": "a measured one from the Crystallography Open Database"}, "values": {"unscreened_plasma_energy_of_free_electrons_eV": 5.49, "least_unscreened_plasma_energy_over_polarisations_eV": 5.06, "polarisation_of_plasmon_and_onset": "along c", "lowest_plasmon_eV": 9.49, "interband_onset_eV": null, "reflectance_percent": {"450 nm": 64, "550 nm": 65, "633 nm": 69, "650 nm": 70}, "permittivity_at_633_nm": {"ε1": -14, "ε2": 22}, "interband_ε2": {"0.5 eV": 120, "0.75 eV": 83, "1 eV": 53, "1.25 eV": 36, "1.5 eV": 33, "2 eV": 21, "3 eV": 16, "5 eV": 6.7}, "plasmonic_quality_−ε1/ε2_at_633_nm": 0.63, "colour_CIELAB": {"L*": 85, "a*": 1, "b*": 1, "C*": 2}, "sunlight_absorbed_by_an_opaque_piece_percent": 28, "daylight_through_a_10_nm_film_percent": 19, "width_of_hyperbolic_range_eV": 0.0, "absorption_of_a_small_sphere_in_water_um2_per_um3": {"400 to 700 nm": 12, "700 to 1350 nm": 3.1}, "mean_interband_ε2_from_800_to_2500_nm": 60}, "ground_state": {"method": "r²SCAN", "program": "dft", "energy_above_hull_meV_per_atom": 79, "magnetic_order": "none"}, "notes_on_the_results": {"notes": ["The free electrons' plasma energy is 5.49 eV (5.1 across c and 6.3 along c). The plasmon is given for light polarised along c, where the crystal conducts best. With the transitions between bands, the lowest plasmon lies at 9.49 eV, where that polarisation's ε₁ rises through zero and ε₂, with the free electrons' part, is 0.88.", "For light polarised along c, the ε₂ of the transitions between bands is already over 1 at 0.3 eV, the lowest energy that is looked at, so no onset is given. A clear window, in which it stays under 1 just above the plasmon, is looked for only where the plasmon lies under 5 eV.", "At 633 nm, by axis, ε is −10 + 21i across c and −21 + 23i along c. Depending on the polarisation, it reflects 65% across c and 76% along c, a contrast of 11 points.", "The absorption of a small sphere of it in water has no strong, clear peak between 0.5 and 5 eV, but rises to 77 μm² per μm³ by 5 eV. The sphere's plasmon needs ε₁ near −3.5 and a small ε₂."]}, "run_times": {"this_property": ["r²SCAN single point with independent-particle optics (6 atoms, 810 k-points, 61 empty bands): 10 min on 4 vCPUs (AMD EPYC)."]}}